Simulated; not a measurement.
{"formula": "Sr3CaMnTi3O12", "space_group": "Pma2", "property": "band gap", "method": {"name": "HSE06, without phonons or spin–orbit coupling", "program": "dft", "known_error": "In our tests on 44 magnetic insulators of 3d metals, HSE06 missed the measured gap, mostly an edge of absorption, by 0.7 eV on average, and was usually too wide."}, "notes": ["The remaining notes are on the crystal's structure and ground state.", "r²SCAN+U can choose the wrong magnetic order, or give one to a crystal that really has none."], "values": {"band_gap_eV": 2.45, "gap_type": null, "least_direct_gap_eV": null, "sizes_of_the_largest_moments_within_atomic_spheres_μB": {"Mn": 2.59}}, "structure": {"cell": {"a": 7.704, "b": 7.701, "c": 7.779}, "sites": [["Sr", "2c", 0.25, 0.2474, 0], ["Sr", "2c", 0.25, 0.2468, 0.492], ["Sr", "2c", 0.25, 0.7526, 0.4932], ["Ca", "2c", 0.25, 0.7546, 0.0024], ["Mn", "2a", 0, 0, 0.2454], ["Ti", "2a", 0, 0, 0.7498], ["Ti", "2b", 0, 0.5, 0.2451], ["Ti", "2b", 0, 0.5, 0.7489], ["O", "2a", 0, 0, 0.4916], ["O", "2a", 0, 0, 1.0009], ["O", "2b", 0, 0.5, 0.4952], ["O", "2b", 0, 0.5, 0.9968], ["O", "2c", 0.25, 0.5252, 0.24], ["O", "2c", 0.25, 0.4629, 0.7443], ["O", "2c", 0.25, 0.9695, 0.2389], ["O", "2c", 0.25, 1.0354, 0.7453], ["O", "4d", 0.0389, 0.751, 0.7541], ["O", "4d", -0.023, 0.7549, 0.2457]], "relaxed_in": "r²SCAN+U (U = 1.7 eV on Mn and 1.4 eV on Ti)", "starting_structure": "a calculated one from the Materials Project"}, "ground_state": {"method": "r²SCAN+U", "program": "dft", "energy_above_hull_meV_per_atom": 18, "band_gap_eV": 1.4, "magnetic_order": "antiferromagnetic"}, "notes_on_the_results": {"notes": ["Whether the gap is direct is left open, since the calculated cell, of 80 atoms, is nearly 16 copies of a smaller one, whose bands it folds together."]}, "run_times": {"this_property": ["HSE06 single point with band energies (80 atoms, 8 k-points, bands at 1 k-point, spin-polarised): 2.9 min on 32 vCPUs (AMD EPYC)."]}}